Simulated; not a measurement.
{"formula": "ZrRuSn", "space_group": "P4/nmm", "property": "electric field gradients and quadrupole couplings", "method": {"name": "r²SCAN", "program": "dft", "known_error": "In our tests on 74 crystals, 83 quadrupole couplings of various elements lay typically 10% from the measured ones, and within 25% four times in five, though small ones can be far off."}, "notes": ["The gradients are for atoms at rest. Vzz is the tensor's principal value of largest size. A coupling is the size of eQVzz/h, for the isotope's tabulated quadrupole moment Q (Stone, IAEA, INDC(NDS)-0833, 2021).", "Spin–orbit coupling is left out, which can move the gradients at and beside Sn. In our tests it moved some heavy elements' by next to nothing, and Bi's in Bi₂Se₃ by over half."], "caution": "Some of these results are doubtful; see the notes after them.", "structure": {"origin_choice": 2, "cell": {"a": 4.32, "c": 6.564}, "sites": [["Zr", "2c", 0.25, 0.25, 0.2667], ["Ru", "2a", 0.75, 0.25, 0], ["Sn", "2c", 0.25, 0.25, 0.7399]], "relaxed_in": "r²SCAN", "starting_structure": "a calculated one from the Alexandria database"}, "values": {"sites": {"Zr": {"Vzz_1e21_V_per_m2": -1.9, "asymmetry": 0.0, "isotope": "91Zr", "quadrupole_coupling_size_MHz": 8.07, "highest_NQR_line_MHz": 2.42}, "Ru": {"Vzz_1e21_V_per_m2": -4.76, "asymmetry": 0.0, "Vzz_axis": "along c", "isotope": "101Ru", "quadrupole_coupling_size_MHz": 53.0, "highest_NQR_line_MHz": 15.9}, "Sn": {"Vzz_1e21_V_per_m2": -4.48, "asymmetry": 0.0}}}, "ground_state": {"method": "r²SCAN", "program": "dft", "energy_above_hull_meV_per_atom": 80, "magnetic_order": "none"}, "notes_on_the_results": {"notes": ["By Löwdin's projections, Ru's d orbitals hold 7.44 electrons, and dxy + dx²−y² − (dxz + dyz)/2 − dz² is −0.15, with z along the axis of Vzz. These counts move charge from anions to cations, so they compare only between sites with like neighbours, and to about 0.03 electron. A positive imbalance makes Vzz more positive, but uneven p orbitals, which aren't counted, often outweigh it.", "At Zr and Sn, a coarser mesh of k-points may change the gradient by up to a quarter, or by 0.04 × 10²¹ V/m² where it is small."]}, "run_times": {"this_property": ["r²SCAN single point with electric field gradients (6 atoms, 3,136 k-points): 12 s on 16 vCPUs (Intel Xeon).", "r²SCAN single point with electric field gradients (6 atoms, 1,536 k-points): 19 s on 4 vCPUs (Intel Xeon).", "r²SCAN single point (6 atoms, 720 k-points): 23 s on 4 vCPUs (Intel Xeon).", "Together these used 6.0 vCPU-minutes."]}}